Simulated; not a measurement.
{"series": "the reactions of one O vacancy (at O220, a vacancy of O) in a stack of amorphous Al₂O₃ on bixbyite In₂O₃(001), by the reagent", "what_changes": "the reagent", "about": "These values are gathered from the members' own records, and the series may have further members that aren't given here. A pair of members is compared in the methods that have both. The methods disagree on it if two put it in opposite orders, each by more than any stated margin, and it's otherwise too close to tell if one is within that margin. Signs are counted likewise. A percentage is null where the mean size is within the margin. Agreement between methods doesn't show that they're right.", "quantities": [{"quantity": "the barrier from the start, in eV", "methods_and_checks": [{"for": ["H that leaves"], "about": "Plane-wave PAW DFT, with waves that fade out about a cutoff of 510 eV and end at 561, the one k-point (¼, ¼, ¼) and 0.01 eV of Gaussian smearing. A learned potential proposed each route, and r²SCAN and HSE06 each relaxed its ends and its elastic band, unless a member's note says otherwise. The other hybrids are single points on HSE06's path, and the other functionals on r²SCAN's. Each member has its own lowest route, so the partner atoms can differ, as well as what the series changes. A route has a start and an end. Each is this route's own local minimum, with the reactants or the products side by side, and their lowest form can lie well under it. Against 10 measured activation energies of H₂'s reaction with dangling bonds and of the H's loss, with zero-point terms, HSE06 was 0.35 eV off on average (16% of their size). That missed our marks, but beat predicting no change between like cases. The others' mean misses were: HISS 0.36 eV (17%), r²SCAN 0.39 eV (18%). At the Si and Ge of a channel, its barriers counted from H₂ in the gas were on average 0.33 eV too low (21%), and its energies to free an H atom 0.48 eV too high (18%). Some of the measured barriers count from H₂ dissolved in the oxide, which could move that first error by 0.1 eV (6%) either way. Those are all in Si, SiGe, SiC or SiO₂, and no other material's, passivant's or step's energy was checked. On amorphous Al₂O₃ on bixbyite In₂O₃(001): The disorder of so small a cell leaves a built-in field of about 0.5 V/nm in the film, in HSE06, which shifts its levels with depth."}, {"for": ["H₂"], "about": "Plane-wave PAW DFT, with waves that fade out about a cutoff of 510 eV and end at 561, the one k-point (¼, ¼, ¼) and 0.01 eV of Gaussian smearing. A learned potential proposed each route, and r²SCAN and HSE06 each relaxed its ends and its elastic band, unless a member's note says otherwise. The other hybrids are single points on HSE06's path, and the other functionals on r²SCAN's. Each member has its own lowest route, so the partner atoms can differ, as well as what the series changes. A route has a start and an end. Each is this route's own local minimum, with the reactants or the products side by side, and their lowest form can lie well under it. A site alone was relaxed once from the clean stack's structure, with no search for lower forms. Against 10 measured activation energies of H₂'s reaction with dangling bonds and of the H's loss, with zero-point terms, HSE06 was 0.35 eV off on average (16% of their size). That missed our marks, but beat predicting no change between like cases. The others' mean misses were: HISS 0.36 eV (17%), r²SCAN 0.39 eV (18%). At the Si and Ge of a channel, its barriers counted from H₂ in the gas were on average 0.33 eV too low (21%), and its energies to free an H atom 0.48 eV too high (18%). Some of the measured barriers count from H₂ dissolved in the oxide, which could move that first error by 0.1 eV (6%) either way. Those are all in Si, SiGe, SiC or SiO₂, and no other material's, passivant's or step's energy was checked. On amorphous Al₂O₃ on bixbyite In₂O₃(001): The disorder of so small a cell leaves a built-in field of about 0.5 V/nm in the film, in HSE06, which shifts its levels with depth."}], "members": [{"member": "H that leaves", "note": "The step is H in the O vacancy → the vacancy + H on a nearby anion, in a cell of charge +1. In HSE06 and r²SCAN an atom over 5 Å away moves by over 0.4 Å between the ends, so the energies may include a change in the stack itself.", "HSE06": 1.47, "HISS": 1.67, "r²SCAN": 1.48}, {"member": "H₂", "note": "The step is the O vacancy + H₂ → 2 H on its cations. In HSE06 and r²SCAN an atom over 5 Å away moves by over 0.4 Å between the ends, so the energies may include a change in the stack itself. In HSE06 the path passes a well of at least 0.31 eV, so it is more than one step, and only one of its tops was climbed. In r²SCAN the path passes a well of at least 0.34 eV, so it is more than one step, and only one of its tops was climbed.", "HSE06": 1.15, "HISS": 1.39, "r²SCAN": 0.9, "r²SCAN+rVV10": 0.89, "RPBE": 0.65}], "agreement": {"margin": 0.05, "all methods": {"on_each_member's_sign": {"agree": 2, "disagree": 0}, "on_each_pair's_order": {"agree": 1, "disagree": 0}}, "HISS against HSE06": {"on_each_member's_sign": {"agree": 2, "disagree": 0}, "on_each_pair's_order": {"agree": 1, "disagree": 0}, "mean_difference": 0.22, "mean_absolute_difference_as_percent_of_the_mean_size": 16.8, "mean_absolute_difference_in_changes_between_members_as_percent_of_their_mean_size": 12.5}, "r²SCAN against HSE06": {"on_each_member's_sign": {"agree": 2, "disagree": 0}, "on_each_pair's_order": {"agree": 1, "disagree": 0}, "mean_difference": -0.12, "mean_absolute_difference_as_percent_of_the_mean_size": 9.9, "mean_absolute_difference_in_changes_between_members_as_percent_of_their_mean_size": 81.2}}}, {"quantity": "the reverse barrier, in eV", "methods_and_checks": [{"for": ["H that leaves"], "about": "Plane-wave PAW DFT, with waves that fade out about a cutoff of 510 eV and end at 561, the one k-point (¼, ¼, ¼) and 0.01 eV of Gaussian smearing. A learned potential proposed each route, and r²SCAN and HSE06 each relaxed its ends and its elastic band, unless a member's note says otherwise. The other hybrids are single points on HSE06's path, and the other functionals on r²SCAN's. Each member has its own lowest route, so the partner atoms can differ, as well as what the series changes. A route has a start and an end. Each is this route's own local minimum, with the reactants or the products side by side, and their lowest form can lie well under it. Against 10 measured activation energies of H₂'s reaction with dangling bonds and of the H's loss, with zero-point terms, HSE06 was 0.35 eV off on average (16% of their size). That missed our marks, but beat predicting no change between like cases. The others' mean misses were: HISS 0.36 eV (17%), r²SCAN 0.39 eV (18%). At the Si and Ge of a channel, its barriers counted from H₂ in the gas were on average 0.33 eV too low (21%), and its energies to free an H atom 0.48 eV too high (18%). Some of the measured barriers count from H₂ dissolved in the oxide, which could move that first error by 0.1 eV (6%) either way. Those are all in Si, SiGe, SiC or SiO₂, and no other material's, passivant's or step's energy was checked. On amorphous Al₂O₃ on bixbyite In₂O₃(001): The disorder of so small a cell leaves a built-in field of about 0.5 V/nm in the film, in HSE06, which shifts its levels with depth."}, {"for": ["H₂"], "about": "Plane-wave PAW DFT, with waves that fade out about a cutoff of 510 eV and end at 561, the one k-point (¼, ¼, ¼) and 0.01 eV of Gaussian smearing. A learned potential proposed each route, and r²SCAN and HSE06 each relaxed its ends and its elastic band, unless a member's note says otherwise. The other hybrids are single points on HSE06's path, and the other functionals on r²SCAN's. Each member has its own lowest route, so the partner atoms can differ, as well as what the series changes. A route has a start and an end. Each is this route's own local minimum, with the reactants or the products side by side, and their lowest form can lie well under it. A site alone was relaxed once from the clean stack's structure, with no search for lower forms. Against 10 measured activation energies of H₂'s reaction with dangling bonds and of the H's loss, with zero-point terms, HSE06 was 0.35 eV off on average (16% of their size). That missed our marks, but beat predicting no change between like cases. The others' mean misses were: HISS 0.36 eV (17%), r²SCAN 0.39 eV (18%). At the Si and Ge of a channel, its barriers counted from H₂ in the gas were on average 0.33 eV too low (21%), and its energies to free an H atom 0.48 eV too high (18%). Some of the measured barriers count from H₂ dissolved in the oxide, which could move that first error by 0.1 eV (6%) either way. Those are all in Si, SiGe, SiC or SiO₂, and no other material's, passivant's or step's energy was checked. On amorphous Al₂O₃ on bixbyite In₂O₃(001): The disorder of so small a cell leaves a built-in field of about 0.5 V/nm in the film, in HSE06, which shifts its levels with depth."}], "members": [{"member": "H that leaves", "note": "The step is H in the O vacancy → the vacancy + H on a nearby anion, in a cell of charge +1. In HSE06 and r²SCAN an atom over 5 Å away moves by over 0.4 Å between the ends, so the energies may include a change in the stack itself.", "HSE06": 1.98, "HISS": 2.13, "r²SCAN": 1.91}, {"member": "H₂", "note": "The step is the O vacancy + H₂ → 2 H on its cations. In HSE06 and r²SCAN an atom over 5 Å away moves by over 0.4 Å between the ends, so the energies may include a change in the stack itself. In HSE06 the path passes a well of at least 0.31 eV, so it is more than one step, and only one of its tops was climbed. In r²SCAN the path passes a well of at least 0.34 eV, so it is more than one step, and only one of its tops was climbed.", "HSE06": 1.7, "HISS": 1.97, "r²SCAN": 1.65, "r²SCAN+rVV10": 1.63, "RPBE": 1.37}], "agreement": {"margin": 0.05, "all methods": {"on_each_member's_sign": {"agree": 2, "disagree": 0}, "on_each_pair's_order": {"agree": 1, "disagree": 0}}, "HISS against HSE06": {"on_each_member's_sign": {"agree": 2, "disagree": 0}, "on_each_pair's_order": {"agree": 1, "disagree": 0}, "mean_difference": 0.21, "mean_absolute_difference_as_percent_of_the_mean_size": 11.4, "mean_absolute_difference_in_changes_between_members_as_percent_of_their_mean_size": 42.9}, "r²SCAN against HSE06": {"on_each_member's_sign": {"agree": 2, "disagree": 0}, "on_each_pair's_order": {"agree": 1, "disagree": 0}, "mean_difference": -0.06, "mean_absolute_difference_as_percent_of_the_mean_size": 3.3, "mean_absolute_difference_in_changes_between_members_as_percent_of_their_mean_size": 7.1}}}, {"quantity": "the reaction energy, in eV", "methods_and_checks": [{"for": ["H that leaves"], "about": "Plane-wave PAW DFT, with waves that fade out about a cutoff of 510 eV and end at 561, the one k-point (¼, ¼, ¼) and 0.01 eV of Gaussian smearing. A learned potential proposed each route, and r²SCAN and HSE06 each relaxed its ends and its elastic band, unless a member's note says otherwise. The other hybrids are single points on HSE06's path, and the other functionals on r²SCAN's. Each member has its own lowest route, so the partner atoms can differ, as well as what the series changes. A route has a start and an end. Each is this route's own local minimum, with the reactants or the products side by side, and their lowest form can lie well under it. Against 10 measured activation energies of H₂'s reaction with dangling bonds and of the H's loss, with zero-point terms, HSE06 was 0.35 eV off on average (16% of their size). That missed our marks, but beat predicting no change between like cases. The others' mean misses were: HISS 0.36 eV (17%), r²SCAN 0.39 eV (18%). At the Si and Ge of a channel, its barriers counted from H₂ in the gas were on average 0.33 eV too low (21%), and its energies to free an H atom 0.48 eV too high (18%). Some of the measured barriers count from H₂ dissolved in the oxide, which could move that first error by 0.1 eV (6%) either way. Those are all in Si, SiGe, SiC or SiO₂, and no other material's, passivant's or step's energy was checked. On amorphous Al₂O₃ on bixbyite In₂O₃(001): The disorder of so small a cell leaves a built-in field of about 0.5 V/nm in the film, in HSE06, which shifts its levels with depth."}, {"for": ["H₂"], "about": "Plane-wave PAW DFT, with waves that fade out about a cutoff of 510 eV and end at 561, the one k-point (¼, ¼, ¼) and 0.01 eV of Gaussian smearing. A learned potential proposed each route, and r²SCAN and HSE06 each relaxed its ends and its elastic band, unless a member's note says otherwise. The other hybrids are single points on HSE06's path, and the other functionals on r²SCAN's. Each member has its own lowest route, so the partner atoms can differ, as well as what the series changes. A route has a start and an end. Each is this route's own local minimum, with the reactants or the products side by side, and their lowest form can lie well under it. A site alone was relaxed once from the clean stack's structure, with no search for lower forms. Against 10 measured activation energies of H₂'s reaction with dangling bonds and of the H's loss, with zero-point terms, HSE06 was 0.35 eV off on average (16% of their size). That missed our marks, but beat predicting no change between like cases. The others' mean misses were: HISS 0.36 eV (17%), r²SCAN 0.39 eV (18%). At the Si and Ge of a channel, its barriers counted from H₂ in the gas were on average 0.33 eV too low (21%), and its energies to free an H atom 0.48 eV too high (18%). Some of the measured barriers count from H₂ dissolved in the oxide, which could move that first error by 0.1 eV (6%) either way. Those are all in Si, SiGe, SiC or SiO₂, and no other material's, passivant's or step's energy was checked. On amorphous Al₂O₃ on bixbyite In₂O₃(001): The disorder of so small a cell leaves a built-in field of about 0.5 V/nm in the film, in HSE06, which shifts its levels with depth."}], "members": [{"member": "H that leaves", "note": "The step is H in the O vacancy → the vacancy + H on a nearby anion, in a cell of charge +1. In HSE06 and r²SCAN an atom over 5 Å away moves by over 0.4 Å between the ends, so the energies may include a change in the stack itself.", "HSE06": -0.51, "HISS": -0.46, "r²SCAN": -0.43}, {"member": "H₂", "note": "The step is the O vacancy + H₂ → 2 H on its cations. In HSE06 and r²SCAN an atom over 5 Å away moves by over 0.4 Å between the ends, so the energies may include a change in the stack itself. In HSE06 the path passes a well of at least 0.31 eV, so it is more than one step, and only one of its tops was climbed. In r²SCAN the path passes a well of at least 0.34 eV, so it is more than one step, and only one of its tops was climbed.", "HSE06": -0.55, "HISS": -0.58, "r²SCAN": -0.75, "r²SCAN+rVV10": -0.74, "RPBE": -0.72}], "agreement": {"margin": 0.05, "all methods": {"on_each_member's_sign": {"agree": 2, "disagree": 0}, "on_each_pair's_order": {"agree": 0, "disagree": 0, "too_close_to_tell": 1}}, "HISS against HSE06": {"on_each_member's_sign": {"agree": 2, "disagree": 0}, "on_each_pair's_order": {"agree": 0, "disagree": 0, "too_close_to_tell": 1}, "mean_difference": 0.01, "mean_absolute_difference_as_percent_of_the_mean_size": 7.5, "mean_absolute_difference_in_changes_between_members_as_percent_of_their_mean_size": null}, "r²SCAN against HSE06": {"on_each_member's_sign": {"agree": 2, "disagree": 0}, "on_each_pair's_order": {"agree": 0, "disagree": 0, "too_close_to_tell": 1}, "mean_difference": -0.06, "mean_absolute_difference_as_percent_of_the_mean_size": 26.4, "mean_absolute_difference_in_changes_between_members_as_percent_of_their_mean_size": null}}}]}